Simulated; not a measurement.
{"formula": "HfPt4Zn2Ga", "space_group": "P4/mmm", "property": "electric field gradients and quadrupole couplings", "method": {"name": "r²SCAN", "program": "dft", "known_error": "These runs use's own PAW data, which differ from the ground state's."}, "notes": ["The gradients are for atoms at rest. Vzz is the tensor's principal value of largest size. A coupling is the size of eQVzz/h, for the isotope's tabulated quadrupole moment Q (Stone, IAEA, INDC(NDS)-0833, 2021). A site's number counts its element's sites in the structure's order.", "Spin–orbit coupling is left out, which can move the gradients at and beside Hf and Pt. In our tests it moved some heavy elements' by next to nothing, and Bi's in Bi₂Se₃ by over half.", "We haven't compared a gradient at Pt with measurement, so the known error doesn't cover it."], "caution": "Some of these results are doubtful; see the notes after them.", "values": {"sites": {"Hf": {"Vzz_1e21_V_per_m2": 2.1, "asymmetry": 0.0, "isotope": "177Hf", "quadrupole_coupling_size_MHz": 171, "highest_NQR_line_MHz": 36.7}, "Pt": {"Vzz_1e21_V_per_m2": -14.3, "asymmetry": 0.6, "Vzz_axis": "along c (towards a neighbouring Pt)"}, "Zn1": {"Vzz_1e21_V_per_m2": -0.28, "asymmetry": 0.0, "isotope": "67Zn", "quadrupole_coupling_size_MHz": 0.825, "highest_NQR_line_MHz": 0.247}, "Zn2": {"Vzz_1e21_V_per_m2": 3.35, "asymmetry": 0.0, "isotope": "67Zn", "quadrupole_coupling_size_MHz": 9.88, "highest_NQR_line_MHz": 2.97}, "Ga": {"Vzz_1e21_V_per_m2": 1.68, "asymmetry": 0.0, "isotope": "69Ga", "quadrupole_coupling_size_MHz": 6.93, "highest_NQR_line_MHz": 3.46}}}, "structure": {"cell": {"a": 4.637, "c": 5.729}, "sites": [["Hf", "1a", 0, 0, 0], ["Pt", "4i", 0, 0.5, 0.2595], ["Zn", "1b", 0, 0, 0.5], ["Zn", "1c", 0.5, 0.5, 0], ["Ga", "1d", 0.5, 0.5, 0.5]], "relaxed_in": "r²SCAN", "starting_structure": "a calculated one from the Open Quantum Materials Database"}, "ground_state": {"method": "r²SCAN", "program": "dft", "energy_above_hull_meV_per_atom": 90, "magnetic_order": "none"}, "notes_on_the_results": {"notes": ["By Löwdin's projections in the DFT code, Pt's d orbitals hold 9.09 electrons, and dxy + dx²−y² − (dxz + dyz)/2 − dz² is +0.09, with z along the axis of Vzz. These counts move charge from anions to cations, so they compare only between sites with like neighbours, and to about 0.03 electron. A positive imbalance makes Vzz more positive, but uneven p orbitals, which aren't counted, often outweigh it.", "The gradient at Pt is what is left of large parts that cancel.", "At Hf, Zn1, Zn2 and Ga, a coarser mesh of k-points may change the gradient by up to a quarter, or by 0.04 × 10²¹ V/m² where it is small.", "The remaining notes are on the crystal's structure and ground state.", "Started from a learned potential's guess instead, DFT relaxes the crystal into another form, with space group P4/mmm and 15.20 Å³ per atom, which is 8 meV per atom lower, and which the energy above the hull doesn't count."]}, "run_times": {"this_property": ["r²SCAN single point with electric field gradients (8 atoms, 3,150 k-points): 76 s on 4 vCPUs (Intel Xeon).", "r²SCAN single point with electric field gradients on a coarser k-mesh as a check (8 atoms, 1,536 k-points): 32 s on 4 vCPUs (Intel Xeon).", "r²SCAN single point (8 atoms, 720 k-points): 28 s on 4 vCPUs (AMD EPYC).", "Together these used 9.1 vCPU-minutes."]}}